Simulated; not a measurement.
{"formula": "MnPdSb", "space_group": "F-43m", "property": "relaxed structure and formation energy", "method": {"name": "r²SCAN", "program": "dft", "known_error": "On magnetic metals in our tests, it missed measured formation enthalpies by 0.08 eV per atom and volumes by 2% on average. Its competing phases and elements may have used any of our builds. Put on one zero, their energies agreed within 0.13 meV per atom in nine of ten, but about one magnetic run in fifty ended in another state."}, "notes": ["A learned potential took the relaxation's first steps, and DFT finished it. No distortion of lower symmetry was looked for, except any that an order of spins or orbitals brings, so the crystal may be unstable against one.", "The values with spin–orbit coupling rest on a further run, with no atom moved and the spins started along c. All the others leave it out.", "The hull is built from a list of measured and predicted phases of these elements, in the same method. Most of those were relaxed by a learned potential and then loosely by DFT, which in a few left the potential's cell as it was.", "In our tests the cohesive energies of 22 transition metals missed by 0.4 eV per atom on average, and a compound carries its elements' errors in proportion.", "The states at the Fermi level are averaged over about 0.1 eV.", "The formation energy is relative to antiferromagnetic δ-Mn (lower in r²SCAN than its usual form), fcc Pd (ferromagnetic in r²SCAN, unlike the real metal; the moments lower that metal by about 10 meV per Pd atom) and rhombohedral Sb.", "r²SCAN can give a metal moments that are too large, or that the real one lacks, and can choose the wrong order.", "r²SCAN's large moments on Mn made several metals' volumes over 5% too large in our tests."], "caution": "Some of these results are doubtful; see the notes after them.", "values": {"formation_energy_eV_per_atom": -0.478, "energy_above_hull_meV_per_atom": 0, "cohesive_energy_eV_per_atom": 3.77, "band_gap_eV": 0.0, "states_at_fermi_level_per_eV_per_atom": 0.3, "unenhanced_sommerfeld_coefficient_mJ_per_K2_per_mol_of_atoms": 0.7, "density_g_per_cm3": 7.87, "volume_Å3_per_atom": 19.92, "magnetic_order": "ferromagnetic", "kind_of_order_is_decided_in_this_method": true, "net_moment_μB_per_formula_unit": 4.21, "formation_energy_with_spin_orbit_eV_per_atom": -0.473, "band_gap_with_spin_orbit_eV": 0.0, "states_at_fermi_level_with_spin_orbit_per_eV_per_atom": 0.3, "dimensions_of_bonding": 3, "is_polar": false, "nearest_neighbours_Å": {"Mn–Pd": 2.69, "Pd–Sb": 2.69}, "neighbours": {"Mn": "4 Pd at 2.69 Å and 6 Sb at 3.10 Å", "Pd": "4 Sb at 2.69 Å and 4 Mn at 2.69 Å", "Sb": "4 Pd at 2.69 Å and 6 Mn at 3.10 Å"}, "lowest_mixture_of_other_formulas": [{"formula": "MnPd", "space_group": "P4/mmm", "share_of_atoms": 0.444, "formation_energy_eV_per_atom": -0.544, "structure_is_from": "the Materials Project"}, {"formula": "PdSb2", "space_group": "Pa-3", "share_of_atoms": 0.333, "formation_energy_eV_per_atom": -0.344, "structure_is_from": "the Materials Project"}, {"formula": "MnSb", "space_group": "P6_3/mmc", "share_of_atoms": 0.222, "formation_energy_eV_per_atom": -0.235, "structure_is_from": "the Materials Project"}], "energy_above_that_mixture_meV_per_atom": -70}, "measured": ["The measured net moment is 3.95 μB per formula unit (quoted by Shahjahan et al., Journal of Bangladesh Academy of Sciences, 2021).", "The measured Curie temperature is 500 K (quoted by Shahjahan et al., Journal of Bangladesh Academy of Sciences, 2021).", "A measured moment includes the orbital part, which a calculation without spin–orbit coupling leaves out.", "Measured: saturation moment per atom 1.32 μB (C1b).", "Measured: volume 20.16 Å³/atom (diffraction)."], "structure": {"cell": {"a": 6.206}, "sites": [["Mn", "4a", 0, 0, 0], ["Pd", "4c", 0.25, 0.25, 0.25], ["Sb", "4b", 0.5, 0.5, 0.5]], "relaxed_in": "r²SCAN", "before_relaxation": {"source": "a calculated one from the Alexandria database", "space_group": "F-43m", "cell": {"a": 6.218}, "sites": [["Mn", "4a", 0, 0, 0], ["Pd", "4c", 0.25, 0.25, 0.25], ["Sb", "4b", 0.5, 0.5, 0.5]]}}, "notes_on_the_results": {"notes": ["Learned potentials relaxed some other structures of this formula and put them higher, and DFT didn't calculate them, so one may still be lower.", "The relaxed crystal is itself among the listed phases."]}, "run_times": {"relaxation_and_ground_state": ["The learned potential PET-OMat, first guess at the structure, which DFT may not use (3 atoms): 5 s on 4 vCPUs (AMD EPYC).", "r²SCAN single point, 7 runs (spin-polarised): from 6 s (3 atoms, 6×6×6 k-mesh) to 39 s (12 atoms, 256 k-points, light settings) on 4 vCPUs (AMD EPYC), summing to 2.2 min.", "r²SCAN single point (12 atoms, 256 k-points, spin-polarised, light settings): 12 s on 16 vCPUs (AMD EPYC).", "r²SCAN relaxation (3 atoms, 9×9×9 k-mesh, spin-polarised, 4 steps): 11 s on 4 vCPUs (AMD EPYC).", "r²SCAN relaxation, 2 runs (spin-polarised, 4 steps): 10 s (3 atoms, 15×15×15 k-mesh) and 10 s (6 atoms, 288 k-points) on 16 vCPUs (AMD EPYC).", "r²SCAN single point with band energies (3 atoms, 15×15×15 k-mesh, bands at 132 k-points, spin-polarised): 25 s on 4 vCPUs (AMD EPYC).", "r²SCAN single point with density of states (3 atoms, 13×13×13 k-mesh, spin-polarised): 13 s on 4 vCPUs (AMD EPYC).", "r²SCAN+SOC single point with density of states (3 atoms, 13×13×13 k-mesh): 62 s on 4 vCPUs (AMD EPYC).", "Together these used 25 vCPU-minutes."]}}